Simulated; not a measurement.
{"formula": "Ca2Au2Al6Si3", "space_group": "I4mm", "property": "Mössbauer parameters", "of": {"nucleus": "197Au"}, "method": {"name": "r²SCAN", "program": "dft", "known_error": "Those of linear gold(I) were 11 to 38% too small, and those of square-planar gold(III) up to 1.9 mm/s off, most of all where the measured one is near zero."}, "notes": ["Spin–orbit coupling is left out, which can move the gradients at and beside Au. In our tests it moved some heavy elements' by next to nothing, and Bi's in Bi₂Se₃ by over half.", "The line was fitted to shifts from −1.47 to +2.45 mm/s, so one outside that range may be further off."], "structure": {"cell": {"a": 4.237, "c": 27.371}, "sites": [["Ca", "2a", 0, 0, 0], ["Ca", "2a", 0, 0, 0.2987], ["Au", "2a", 0, 0, 0.1449], ["Au", "2a", 0, 0, 0.7559], ["Al", "4b", 0, 0.5, 0.0936], ["Al", "4b", 0, 0.5, 0.2018], ["Al", "4b", 0, 0.5, 0.3982], ["Si", "2a", 0, 0, 0.4506], ["Si", "2a", 0, 0, 0.5387], ["Si", "2a", 0, 0, 0.8461]], "relaxed_in": "r²SCAN", "starting_structure": "a calculated one, made by putting other elements into a structure from the Materials Project or the Crystallography Open Database and relaxing it with the learned potential PET-OMat"}, "values": {"sites": {"Au1": {"isomer_shift_mm_per_s": null, "quadrupole_splitting_mm_per_s": 0.72, "Vzz_1e21_V_per_m2": 6.8, "asymmetry": 0, "Vzz_axis": "along c"}, "Au2": {"isomer_shift_mm_per_s": null, "quadrupole_splitting_mm_per_s": -0.5, "Vzz_1e21_V_per_m2": -4.74, "asymmetry": 0, "Vzz_axis": "along c (towards a neighbouring Si)"}}}, "ground_state": {"method": "r²SCAN", "program": "dft", "energy_above_hull_meV_per_atom": 57, "magnetic_order": "none"}, "notes_on_the_results": {"notes": ["The parameters are for atoms at rest. Velocities are for the γ ray of 77.3 keV. The splitting has the sign of eQVzz, for the ground level's tabulated quadrupole moment Q of +547 mb (Stone, IAEA, INDC(NDS)-0833, 2021). A site's number counts its element's sites in the structure's order.", "At Au1 the isomer shift comes out as +5.55 mm/s.", "At Au2 the isomer shift comes out as +4.90 mm/s.", "By Löwdin's projections in the DFT code, Au1's d orbitals hold 9.47 electrons, and dxy + dx²−y² − (dxz + dyz)/2 − dz² is −0.01, with z along the axis of Vzz; Au2's d orbitals hold 9.55 electrons, and dxy + dx²−y² − (dxz + dyz)/2 − dz² is +0.03, with z along the axis of Vzz. These counts move charge from anions to cations, so they compare only between sites with like neighbours, and to about 0.03 electron. A positive imbalance makes Vzz more positive, but uneven p orbitals, which aren't counted, often outweigh it.", "The isomer shift is against a source in Pt, from the density at the nucleus by a straight line that is fitted to the measured shifts of 12 sites. It misses those by nearly a fifth of their range, so the shift isn't given as a value."]}, "run_times": {"this_property": ["r²SCAN single point with electric field gradients (13 atoms, 1,125 k-points): 65 s on 4 vCPUs (Intel Xeon).", "r²SCAN single point with electric field gradients on a coarser k-mesh as a check (13 atoms, 400 k-points): 50 s on 4 vCPUs (Intel Xeon).", "r²SCAN single point (13 atoms, 400 k-points): 34 s on 4 vCPUs (AMD EPYC).", "Together these used 9.9 vCPU-minutes."]}}